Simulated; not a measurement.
{"formula": "Li2EuSiO4", "space_group": "P3_121", "property": "effective masses", "method": {"name": "r²SCAN without spin–orbit coupling or phonons, as the bare bands' conductivity masses, averaged over each edge's carriers at 300 K", "program": "The DFT code and BoltzTraP2 26.3.1", "known_error": "We have no test on magnets or on bands as narrow as its holes', whose masses depend strongly on the functional, and whose real carriers often hop as small polarons."}, "notes": ["A carrier's mass is the harmonic mean over directions.", "The distance to the next band is the least at one k-point, among the states within 0.1 eV of the edge.", "A density-of-states mass is that of one band with both spins which would hold as many carriers.", "Spin–orbit coupling on its heavy atoms can change the masses markedly.", "The moments are held in their order, which a real crystal may have lost at 300 K. Another order, even of nearly the same energy, can halve or double a heavy mass.", "Values are capped at 50 mₑ. A heavier mass is only rough, and the interpolation's noise can make it far too light.", "r²SCAN puts europium's filled 4f states too high, so the holes here may be theirs where a real crystal's aren't.", "The remaining notes are on the crystal's structure and ground state.", "r²SCAN can make the volume of a compound of divalent Eu 5% too small.", "r²SCAN puts europium's filled 4f states too high, so the real gap may be much wider than r²SCAN's.", "r²SCAN can choose the wrong magnetic order, or give one to a crystal that really has none."], "caution": "Some of these results are doubtful; see the notes after them.", "structure": {"cell": {"a": 5.005, "c": 12.415}, "sites": [["Li", "6c", 0.0721, 0.4071, 0.4208], ["Eu", "3a", 0.4186, 0, "1/3"], ["Si", "3b", 0.2786, 0, "5/6"], ["O", "6c", 0.035, 0.4869, 0.0601], ["O", "6c", 0.0674, 0.7596, 0.4965]], "relaxed_in": "r²SCAN", "starting_structure": "a calculated one from the Materials Project"}, "values": {"electron_mass_mₑ": 0.67, "electron_masses_by_direction_mₑ": {"in the ab plane": 0.66, "along c": 0.71}, "electron_density_of_states_mass_mₑ": 0.41, "effective_density_of_conduction_states_at_300_K_per_cm3": 6.6e+18, "conduction_bottom_at": "Γ", "distance_to_the_next_conduction_band_of_its_spin_eV": 0.39, "distance_to_the_conduction_bottom_of_the_other_spin_eV": 0.41, "hole_mass_mₑ": "over 50", "hole_masses_by_direction_mₑ": {"in the ab plane": "over 50", "along c": "over 50"}, "hole_density_of_states_mass_mₑ": 43, "effective_density_of_valence_states_at_300_K_per_cm3": 7.1e+21, "valence_top_at": "Γ", "distance_to_the_next_valence_band_of_its_spin_eV": 0.0, "distance_to_the_valence_top_of_the_other_spin_eV": "over 3"}, "ground_state": {"method": "r²SCAN", "program": "dft", "energy_above_hull_meV_per_atom": 0, "magnetic_order": "ferromagnetic"}, "notes_on_the_results": {"notes": ["Holes, whose edge lies at Γ: 410 mₑ in the ab plane and 120 along c, with a harmonic mean of 230. Their density-of-states mass, that of one band with both spins which would hold as many carriers as all their valleys do, is 43.3 mₑ. At the edge's own wavevector, the next band of its spin lies 0.05 eV lower. Among the states within 0.1 eV of the edge, that vertical distance falls to zero. The other spin's edge lies about 4.78 eV lower.", "The gap of these bands, 0.28 eV, is well under HSE06's, 2.40, so their edges may be other states than the real ones, or have other shapes."]}, "run_times": {"this_property": ["r²SCAN single point with band energies, 6 runs (24 atoms, 256 k-points, spin-polarised): from 32 s (bands at 10 k-points) to 2.0 min (bands at 320 k-points) on 16 vCPUs (AMD EPYC), summing to 6.5 min.", "BoltzTraP2, band interpolation and Boltzmann transport (24 atoms, 24 bands, 160 irreducible k-points): 20 s on 4 vCPUs (AMD EPYC).", "Together these used 1.8 vCPU-hours."]}}